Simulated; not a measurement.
{"formula": "Hf3C2Sb", "space_group": "P6_3/mmc", "property": "relaxed structure and formation energy", "method": {"name": "r²SCAN", "program": "dft", "known_error": "On alloys and other crystals with few anions or none in our tests, it missed measured formation enthalpies by 0.05 eV per atom and volumes by 1.5% on average. Its competing phases and elements may have used any of our builds. Put on one zero, their energies agreed within 0.13 meV per atom in nine of ten, but about one magnetic run in fifty ended in another state."}, "notes": ["A learned potential took the relaxation's first steps, and DFT finished it. No distortion of lower symmetry was looked for, except any that an order of spins or orbitals brings, so the crystal may be unstable against one.", "The values with spin–orbit coupling rest on a further run, with no atom moved. All the others leave it out.", "The hull is built from a list of measured and predicted phases of these elements, in the same method. Most of those were relaxed by a learned potential and then loosely by DFT, which in a few left the potential's cell as it was.", "In our tests the cohesive energies of 22 transition metals missed by 0.4 eV per atom on average, and a compound carries its elements' errors in proportion.", "The states at the Fermi level are averaged over about 0.1 eV.", "A label such as Hf1 counts that element's sites, in the structure's order.", "Our list of phases has no other structure of this formula, so none was compared."], "values": {"formation_energy_eV_per_atom": -0.928, "energy_above_hull_meV_per_atom": 4, "cohesive_energy_eV_per_atom": 7.07, "band_gap_eV": 0.0, "states_at_fermi_level_per_eV_per_atom": 0.32, "unenhanced_sommerfeld_coefficient_mJ_per_K2_per_mol_of_atoms": 0.76, "density_g_per_cm3": 12.04, "volume_Å3_per_atom": 15.66, "magnetic_order": "none", "formation_energy_with_spin_orbit_eV_per_atom": -0.928, "band_gap_with_spin_orbit_eV": 0.0, "states_at_fermi_level_with_spin_orbit_per_eV_per_atom": 0.34, "dimensions_of_bonding": 3, "is_polar": false, "nearest_neighbours_Å": {"Hf–C": 2.25, "Hf–Sb": 3.0}, "neighbours": {"Hf1": "6 C at 2.38 Å and 12 Hf (6 at 3.17 and 6 at 3.37 Å) [HfC₆ octahedron]", "Hf2": "3 C at 2.25 Å, 3 Sb at 3.00 Å and 9 Hf (3 at 3.17 and 6 at 3.37 Å)", "C": "6 Hf (3 at 2.25 and 3 at 2.38 Å) [CHf₆ octahedron, angles 86 to 97°]", "Sb": "6 Hf at 3.00 Å and 6 Sb at 3.37 Å [anticuboctahedron]"}, "lowest_mixture_of_other_formulas": [{"formula": "HfC", "space_group": "Fm-3m", "share_of_atoms": 0.667, "formation_energy_eV_per_atom": -1.086, "structure_is_from": "the Materials Project"}, {"formula": "HfSb", "space_group": "Cmcm", "share_of_atoms": 0.333, "formation_energy_eV_per_atom": -0.624, "structure_is_from": "the Materials Project"}], "energy_above_that_mixture_meV_per_atom": 4}, "structure": {"cell": {"a": 3.366, "c": 19.152}, "sites": [["Hf", "2a", 0, 0, 0], ["Hf", "4f", "1/3", "2/3", 0.1309], ["C", "4f", "1/3", "2/3", 0.5716], ["Sb", "2b", 0, 0, 0.25]], "relaxed_in": "r²SCAN", "before_relaxation": {"source": "a calculated one from the Open Quantum Materials Database", "space_group": "P6_3/mmc", "cell": {"a": 3.363, "c": 19.315}, "sites": [["Hf", "2a", 0, 0, 0], ["Hf", "4f", "1/3", "2/3", 0.1304], ["C", "4f", "1/3", "2/3", 0.5709], ["Sb", "2b", 0, 0, 0.25]]}}, "notes_on_the_results": {"notes": ["Through its 6 C, Hf1 shares edges with 12 Hf, and corners with 6 Hf (Hf–C–Hf 175°). Through its 3 C, Hf2 shares edges with 3 Hf, and corners with 9 Hf (Hf–C–Hf 97 to 175°). That count leaves out Sb.", "The formation energy is relative to hcp Hf, graphite and rhombohedral Sb.", "The relaxed crystal is itself among the listed phases, one from OQMD.", "No lower state came from starting with parallel or opposed spins."]}, "run_times": {"relaxation_and_ground_state": ["The learned potential PET-MAD, first guess at the structure, which DFT may not use (12 atoms): 14 s on 4 vCPUs (AMD EPYC).", "r²SCAN single point, 10 runs: from 13 s (12 atoms, 216 k-points, light settings) to 2.5 min (24 atoms, 108 k-points, spin-polarised, light settings) on 4 vCPUs, summing to 6.6 min.", "r²SCAN relaxation (12 atoms, 242 k-points, 5 steps): 16 s on 4 vCPUs (Intel Xeon 6975P-C).", "r²SCAN single point with band energies (12 atoms, 288 k-points, bands at 135 k-points): 21 s on 4 vCPUs (AMD EPYC 9R45).", "r²SCAN single point with density of states (12 atoms, 162 k-points, 1,296-point k-mesh for the density of states): 6 s on 16 vCPUs (AMD EPYC).", "r²SCAN+SOC single point with density of states (12 atoms, 162 k-points, 1,296-point k-mesh for the density of states): 33 s on 16 vCPUs (Intel Xeon).", "Together these used 40 vCPU-minutes."]}}